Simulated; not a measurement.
{"formula": "MnOF2", "space_group": "P2_1/c", "property": "phonon spectrum", "method": {"name": "harmonic phonons by finite displacements in r²SCAN+U", "program": "The DFT code for the forces and phonopy 4.13 for the interpolation, with our own scripts for the force constants and sums", "known_error": "In our tests of r²SCAN on magnetic insulators, mostly with a U, the highest optical frequency at Γ, without any longitudinal shift, was typically 1% from the measured one and at worst 35% (17 crystals), and the entropy, which lacks the spins' part, up to 22% too low (4)."}, "notes": ["The force constants are from frozen waves at 8 distinct wavevectors, on a superlattice that is at least 9 Å across. The softest waves were calculated again with more k-points.", "The sums over the modes are given whether or not the crystal survives to each temperature, and leave out anharmonicity, thermal expansion and the spins' part.", "An instability between the calculated wavevectors could be missed, as could a weak one to a uniform strain.", "The Debye temperature is that of a Debye spectrum with the same mean frequency, and can lie far from the usual one, which rests on the sound waves.", "Wavevectors q are in the reciprocal axes of the conventional cell.", "The remaining notes are on the crystal's structure and ground state.", "A non-collinear magnetic order, of which none was calculated, may be lower.", "In our tests on five chlorides and bromides, the gap in r²SCAN with a U was up to 1.5 eV too narrow. We have tested no fluoride, whose gap may be several eV too narrow.", "r²SCAN+U can choose the wrong magnetic order, or give one to a crystal that really has none."], "caution": "Some of these results are doubtful; see the notes after them.", "structure": {"cell": {"a": 7.687, "b": 4.801, "c": 5.83, "beta": 102.13}, "sites": [["Mn", "4e", 0.1781, 0.0148, 0.3881], ["O", "4e", 0.4457, 0.5958, 1.0032], ["F", "4e", 0.0842, 0.6603, 0.1784], ["F", "4e", 0.2461, 0.1527, 0.0972]], "relaxed_in": "r²SCAN+U (U = 1.7 eV on Mn)", "starting_structure": "a calculated one from the Alexandria database"}, "values": {"has_imaginary_modes": false, "highest_frequency_cm-1": 1355, "optical_frequencies_at_gamma_cm-1": [81, 82, 92, 106, 107, 119, 124, 130, 131, 141, 142, 155, 171, 172, 178, 180, 184, 187, 190, 197, 200, 202, 205, 245, 249, 250, 259, 290, 308, 315, 319, 325, 329, 338, 344, 357, 396, 416, 418, 434, 442, 450, 488, 1324, 1352], "frequencies_at_zone_boundary_cm-1": {"q = (1/2, 0, 0)": [34, 38, 65, 67, 90, 92, 94, 108, 123, 129, 130, 135, 145, 149, 154, 160, 160, 177, 180, 185, 187, 189, 201, 202, 216, 240, 249, 251, 260, 264, 292, 306, 312, 314, 320, 344, 344, 344, 396, 401, 416, 419, 437, 440, 451, 485, 1325, 1355], "q = (0, 1/2, 1/2)": [50, 50, 66, 66, 94, 94, 96, 96, 123, 123, 130, 130, 142, 142, 153, 153, 159, 159, 176, 176, 191, 191, 207, 207, 211, 211, 240, 240, 278, 278, 299, 299, 339, 339, 352, 352, 362, 362, 390, 390, 418, 418, 441, 441, 472, 472, 1333, 1333], "q = (0, 0, 1/2)": [56, 56, 72, 72, 109, 109, 113, 113, 120, 120, 128, 128, 129, 129, 162, 162, 169, 169, 184, 184, 190, 190, 212, 212, 224, 224, 253, 253, 264, 264, 289, 289, 300, 300, 331, 331, 346, 346, 376, 376, 417, 417, 449, 449, 500, 500, 1335, 1335], "q = (1/2, 1/2, 1/2)": [63, 63, 73, 73, 87, 87, 110, 110, 122, 122, 132, 132, 145, 145, 147, 147, 156, 156, 182, 182, 187, 187, 201, 201, 221, 221, 227, 227, 293, 293, 298, 298, 336, 336, 356, 356, 364, 364, 374, 374, 418, 418, 445, 445, 475, 475, 1332, 1332], "q = (1/2, 0, 1/2)": [67, 67, 88, 88, 93, 93, 107, 107, 112, 112, 135, 135, 144, 144, 160, 160, 171, 171, 185, 185, 191, 191, 214, 214, 228, 228, 262, 262, 268, 268, 292, 292, 315, 315, 330, 330, 340, 340, 382, 382, 418, 418, 450, 450, 486, 486, 1337, 1337], "q = (1/2, 1/2, 0)": [70, 70, 78, 78, 90, 90, 113, 113, 115, 115, 131, 131, 143, 143, 154, 154, 172, 172, 185, 185, 196, 196, 210, 210, 232, 232, 236, 236, 278, 278, 301, 301, 316, 316, 327, 327, 352, 352, 393, 393, 417, 417, 427, 427, 482, 482, 1333, 1333], "q = (0, 1/2, 0)": [71, 71, 82, 82, 85, 85, 102, 102, 117, 117, 137, 137, 139, 139, 153, 153, 169, 169, 184, 184, 195, 195, 212, 212, 225, 225, 246, 246, 274, 274, 300, 300, 303, 303, 340, 340, 348, 348, 397, 397, 417, 417, 426, 426, 491, 491, 1332, 1332]}, "dispersion_cm-1": {"(ζ, 0, 0)": {"ζ = 0": [0, 0, 0, 81, 82, 92, 106, 107, 119, 124, 130, 131, 141, 142, 155, 171, 172, 178, 180, 184, 187, 190, 197, 200, 202, 205, 245, 249, 250, 259, 290, 308, 315, 319, 325, 329, 338, 344, 357, 396, 416, 418, 434, 442, 450, 488, 1324, 1352], "ζ = 1/4*": [16, 25, 54, 75, 76, 95, 96, 111, 125, 127, 130, 130, 136, 144, 156, 159, 172, 176, 179, 186, 188, 190, 199, 202, 215, 239, 248, 250, 251, 260, 286, 298, 314, 319, 326, 329, 341, 345, 384, 397, 416, 418, 436, 442, 450, 486, 1325, 1354], "ζ = 1/2": [34, 38, 65, 67, 90, 92, 94, 108, 123, 129, 130, 135, 145, 149, 154, 160, 160, 177, 180, 185, 187, 189, 201, 202, 216, 240, 249, 251, 260, 264, 292, 306, 312, 314, 320, 344, 344, 344, 396, 401, 416, 419, 437, 440, 451, 485, 1325, 1355]}, "(0, ζ, 0)": {"ζ = 0": [0, 0, 0, 81, 82, 92, 106, 107, 119, 124, 130, 131, 141, 142, 155, 171, 172, 178, 180, 184, 187, 190, 197, 200, 202, 205, 245, 249, 250, 259, 290, 308, 315, 319, 325, 329, 338, 344, 357, 396, 416, 418, 434, 442, 450, 488, 1324, 1352], "ζ = 1/4*": [40, 56, 63, 78, 84, 95, 99, 107, 115, 125, 132, 133, 139, 150, 152, 153, 173, 179, 182, 183, 189, 189, 206, 211, 215, 219, 233, 236, 261, 280, 295, 305, 307, 311, 330, 341, 344, 354, 365, 398, 416, 418, 431, 436, 464, 496, 1325, 1345], "ζ = 1/2": [71, 71, 82, 82, 85, 85, 102, 102, 117, 117, 137, 137, 139, 139, 153, 153, 169, 169, 184, 184, 195, 195, 212, 212, 225, 225, 246, 246, 274, 274, 300, 300, 303, 303, 340, 340, 348, 348, 397, 397, 417, 417, 426, 426, 491, 491, 1332, 1332]}, "(0, 0, ζ)": {"ζ = 0": [0, 0, 0, 81, 82, 92, 106, 107, 119, 124, 130, 131, 141, 142, 155, 171, 172, 178, 180, 184, 187, 190, 197, 200, 202, 205, 245, 249, 250, 259, 290, 308, 315, 319, 325, 329, 338, 344, 357, 396, 416, 418, 434, 442, 450, 488, 1324, 1352], "ζ = 1/4*": [32, 44, 62, 80, 82, 96, 111, 112, 122, 125, 128, 129, 139, 142, 153, 161, 168, 173, 176, 183, 191, 196, 204, 206, 213, 237, 240, 244, 258, 265, 287, 298, 302, 316, 316, 333, 335, 357, 360, 393, 416, 418, 442, 451, 463, 502, 1327, 1347], "ζ = 1/2": [56, 56, 72, 72, 109, 109, 113, 113, 120, 120, 128, 128, 129, 129, 162, 162, 169, 169, 184, 184, 190, 190, 212, 212, 224, 224, 253, 253, 264, 264, 289, 289, 300, 300, 331, 331, 346, 346, 376, 376, 417, 417, 449, 449, 500, 500, 1335, 1335]}}, "density_of_states": {"bin_width_cm-1": 100, "percent_of_modes": [13, 33, 19, 18, 13, 0, 0, 0, 0, 0, 0, 0, 0, 4]}, "mean_frequency_cm-1": 280, "mean_frequency_by_element_cm-1": {"Mn": 213, "O": 392, "F": 257}, "debye_temperature_of_the_mean_frequency_K": 537, "widest_gap_cm-1": 818, "branch_groups": [{"branches": 40, "range_cm-1": [0, 405], "kinetic_energy_percent": {"F": 51, "Mn": 28, "O": 20}}, {"branches": 2, "range_cm-1": [415, 419], "kinetic_energy_percent": {"O": 90}}, {"branches": 4, "range_cm-1": [426, 506], "kinetic_energy_percent": {"F": 84, "Mn": 15}}, {"branches": 2, "range_cm-1": [1324, 1355], "kinetic_energy_percent": {"O": 100}}], "zero_point_energy_meV_per_atom": 52.1, "vibrational_free_energy_meV_per_atom": {"50 K": 52, "100 K": 49, "200 K": 35, "298 K": 13, "600 K": -97, "1000 K": -298}, "vibrational_entropy_J_per_K_mol_atoms": {"50 K": 2.3, "100 K": 7.8, "200 K": 18.3, "298 K": 26.2, "600 K": 42.0, "1000 K": 54.3}, "isochoric_heat_capacity_J_per_K_mol_atoms": {"50 K": 4.8, "100 K": 11.5, "200 K": 18.5, "298 K": 21.2, "600 K": 23.6, "1000 K": 24.4}, "isochoric_specific_heat_at_298_K_J_per_g_K": 0.777, "mean_on_site_force_constant_N_per_m": {"Mn": 192, "O": 324, "F": 90}, "rms_displacement_along_one_axis_at_298_K_Å": null, "rms_displacement_along_one_axis_at_0_K_Å": null, "rms_displacement_by_axis_at_298_K_Å": null}, "ground_state": {"method": "r²SCAN+U", "program": "dft", "energy_above_hull_meV_per_atom": 124, "magnetic_order": "ferromagnetic"}, "notes_on_the_results": {"notes": ["With so small a gap the electrons are smeared by 0.15 eV, as a metal's are, which can put some of them across it.", "The band gap in r²SCAN+U is too small for Born charges, so the LO–TO splitting is left out near Γ, and the top of each band of modes may be too low. So may the highest frequency, and any gap between the bands may be too wide or not be real.", "No mode is imaginary at the wavevectors that were calculated. Between them the interpolation dips to 7i cm⁻¹ in a few modes, which is probably its own error.", "The zone's boundary is listed only where a wave doubles the cell. The softest mode there has 57% of its kinetic energy on Mn and 42% on F, and moves the atoms mostly along c.", "The displacements are unsettled and may be far off, and the sums at 50 to 200 K are less sure than the rest, since they rest on the longest waves, which the interpolation makes too soft.", "The forces are those of its calculated ferromagnetic order at 0 K.", "The dispersion's lines are in the reciprocal axes of the conventional cell, and run from Γ up to the wave that doubles the primitive cell. A point with * is interpolated, which is least sure for the lowest branches, and can make a real mode imaginary. On a superlattice under 10 Å across, a low mode with * can be off by half or more, as one was in our test of HfVGe. Here the interpolation may well make the lowest modes too soft. Without the LO–TO splitting, its longitudinal modes may be too low at ζ = 0, and any interpolated point is less sure.", "The remaining notes are on the crystal's structure and ground state.", "The crystal holds O₂ or O₃ units that are hardly reduced. They gain from oxygen's fitted energy without having reacted, so it looks more stable than it is."]}, "run_times": {"this_property": ["r²SCAN+U single point, 146 runs (spin-polarised): from 18 s (16 atoms, 192 k-points) to 3.0 min (32 atoms, 240 k-points) on 16 vCPUs (AMD EPYC), summing to 3.4 h.", "phonopy, phonon spectrum and thermal properties from given force constants (16 atoms): 2 s on 4 vCPUs (AMD EPYC).", "phonopy, phonon density of states from given force constants (16 atoms): 1 s on 4 vCPUs (AMD EPYC).", "phonopy, phonon dispersion from given force constants (16 atoms): 1 s on 4 vCPUs (AMD EPYC).", "Together these used 55 vCPU-hours."]}}